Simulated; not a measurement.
{"formula": "Sr3Sb5", "space_group": "P-1", "property": "orbital make-up of the electronic states", "method": {"name": "r²SCAN+rVV10, with Löwdin's projections of the states", "program": "our DFT code", "known_error": "In our tests on 61 crystals, our DFT code and VASP agreed within 0.05 eV on a centre and 1 point on a share nine times in ten, but another choice of orbitals often changes a share by 10 to 60% of itself, and typically moves a centre by 0.1 eV, or by 0.3 for an early metal's d and 0.7 for a metal's p."}, "notes": ["Our DFT code projects the states on free atoms' orbitals, made orthogonal by Löwdin's method, and our own script averages over energy, so counts and shares are approximate.", "A shell's centre is the mean energy of the middle 80% of its filled states, over all its element's atoms, and its marks are the means around their 10% and 90% points. Its count includes its share of the bonds, so a formally empty shell has one too.", "Energies are from the Fermi level, and states are counted down to −17 eV. A shell may have gaps between its marks, so its centre is a mean and needn't be a level. Weight in a distant band can pull a mark far out, and the centre too.", "Densities of states are of both spins, and are converged to about 5%, except beside narrow peaks and in dips. Those at the Fermi level are averaged over about 0.1 eV, so beside a steep edge they take in its tail.", "The rest of the states lies in shells that aren't named, such as most elements' outer s, or in no orbital, as between the atoms. Most metals' empty p shells aren't projected on, so their neighbours' counts and shares take in part of that weight.", "The empty d shell of Sr is projected on for the shares, and not for the counts.", "The d shell of Sr is wide enough to take in part of the neighbours' states, so its weight at the Fermi level can be too high.", "These states are calculated without spin–orbit coupling, which would split Sb 5p."], "structure": {"cell": {"a": 6.745, "b": 9.169, "c": 9.228, "alpha": 86.59, "beta": 69.65, "gamma": 81.59}, "sites": [["Sr", "1a", 0, 0, 0], ["Sr", "1f", 0.5, 0, 0.5], ["Sr", "2i", 0.0089, 0.6827, 0.6376], ["Sr", "2i", 0.4751, 0.679, 0.1759], ["Sb", "2i", 0.0509, 0.9234, 0.3455], ["Sb", "2i", 0.0628, 0.3317, 0.7638], ["Sb", "2i", 0.2464, 0.6537, 0.9025], ["Sb", "2i", 0.4384, 0.373, 0.4367], ["Sb", "2i", 0.4613, 0.1124, 0.1488]], "relaxed_in": "r²SCAN+rVV10", "starting_structure": "a calculated one from the Alexandria database"}, "values": {"filled_shells": {"Sb 5s": {"electrons_per_atom": 1.8, "centre_eV": -9.04, "lower_mark_eV": -10.8, "upper_mark_eV": -5.0}, "Sb 5p": {"electrons_per_atom": 3.9, "centre_eV": -2.34, "lower_mark_eV": -5.2, "upper_mark_eV": -0.6}}, "states_at_the_fermi_level_per_eV_per_atom": 0.34, "mean_states_per_eV_per_atom_in_ranges_from_the_fermi_level": {"−1.5 to 0 eV": 0.56, "−0.3 to 0 eV": 0.37, "0 to 0.3 eV": 0.34, "0 to 1.5 eV": 0.3}, "shares_at_the_fermi_level_percent": {"Sb 5p": 76, "Sr 4d": 15, "Sb 5s": 6, "the rest": 4}, "states_at_the_fermi_level_per_eV_per_atom_of_its_element": {"Sr 4d": 0.13, "Sb 5s": 0.03, "Sb 5p": 0.41}}, "ground_state": {"method": "r²SCAN+rVV10", "program": "our DFT code", "energy_above_hull_meV_per_atom": 76, "magnetic_order": "none"}, "notes_on_the_results": {"notes": ["Within 1.5 eV of the Fermi level the density of states, per eV and atom and averaged over about 0.1 eV, is highest (0.82) at the lower end of that range. Within 1.5 eV of the Fermi level it is lowest (0.21) at +0.80 eV."]}, "run_times": {"this_property": ["Our DFT code, r²SCAN+rVV10 single point with density of states, 2 runs (16 atoms, 96 k-points, 704-point k-mesh for the density of states): 2.1 to 2.4 min each on 16 vCPUs (AMD EPYC).", "Of these, the runs added for the analysis of the shells (methods run: r²SCAN+rVV10) used 38 vCPU-minutes.", "Of these, the runs added for the analysis of the Fermi level (methods run: r²SCAN+rVV10) used 34 vCPU-minutes.", "A calculation may also rest on runs that weren't added for it."]}}